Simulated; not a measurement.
{"formula": "NiMnS4", "space_group": "C2/m", "property": "phonon spectrum", "method": {"name": "harmonic phonons by finite displacements in r²SCAN+rVV10", "program": "The DFT code for the forces and phonopy 4.13 for the interpolation, with our own scripts for the force constants and sums", "known_error": "In our tests on crystals that r²SCAN makes magnetic metals, the highest optical frequency at Γ, without any longitudinal shift, was typically 4% from the measured one and at worst 19% (12 crystals), but it gave a stable ferromagnet (hcp Co) a large imaginary mode in two programs."}, "notes": ["The force constants are from frozen waves at 6 distinct wavevectors, on a superlattice that is at least 6 Å across. The softest waves were calculated again with more k-points.", "The electrons are smeared by 0.15 eV, which weakens any anomaly that comes from the Fermi surface.", "The sums over the modes are given whether or not the crystal survives to each temperature, and leave out anharmonicity, thermal expansion, the electrons' part and the spins' part.", "The k-points can move a metal's low modes far: in our tests a denser mesh raised one by half in one metal, and made a large imaginary one real in another.", "An instability that the Fermi surface causes between the calculated wavevectors could be missed, as could a weak one to a uniform strain.", "The Debye temperature is that of a Debye spectrum with the same mean frequency, and can lie far from the usual one, which rests on the sound waves.", "The dispersion's lines are in the reciprocal axes of the conventional cell, and run from Γ up to the wave that doubles the primitive cell. A point with * is interpolated, which is least sure for the lowest branches, and can make a real mode imaginary. On a superlattice under 10 Å across, a low mode with * can be off by half or more, as one was in our test of HfVGe.", "Wavevectors q are in the reciprocal axes of the conventional cell.", "The remaining notes are on the crystal's structure and ground state.", "Without a U, r²SCAN+rVV10 can turn an insulating sulfide or selenide with moments into a metal, as r²SCAN did GaV₄S₈ in our tests, though most such metals had no gap in HSE06 either.", "r²SCAN+rVV10 can give a metal moments that are too large, or that the real one lacks, and can choose the wrong order."], "caution": "Some of these results are doubtful; see the notes after them.", "structure": {"cell": {"a": 12.15, "b": 3.341, "c": 5.774, "beta": 118.06}, "sites": [["Ni", "2a", 0, 0, 0], ["Mn", "2d", 0, 0.5, 0.5], ["S", "4i", 0.1179, 0, 0.4439], ["S", "4i", 0.3854, 0, 0.0459]], "relaxed_in": "r²SCAN+rVV10", "starting_structure": "a calculated one from the Alexandria database"}, "values": {"has_imaginary_modes": false, "highest_frequency_cm-1": 383, "optical_frequencies_at_gamma_cm-1": [123, 134, 210, 241, 247, 267, 278, 281, 315, 324, 331, 333, 347, 356, 377], "frequencies_at_zone_boundary_cm-1": {"q = (1, 0, 0)": [32, 34, 53, 144, 145, 197, 243, 250, 263, 274, 288, 309, 320, 322, 338, 349, 356, 383], "q = (0, 0, 1/2)": [53, 71, 82, 98, 141, 149, 248, 272, 272, 276, 290, 296, 325, 325, 331, 339, 345, 367], "q = (1, 0, 1/2)": [82, 82, 94, 106, 146, 152, 253, 269, 272, 283, 289, 302, 314, 333, 335, 336, 350, 374], "q = (1/2, 1/2, 1/2)": [122, 142, 149, 157, 204, 220, 235, 241, 269, 273, 303, 308, 318, 325, 328, 347, 358, 359], "q = (1/2, 1/2, 0)": [126, 137, 157, 186, 198, 202, 243, 256, 282, 289, 298, 302, 318, 320, 323, 336, 336, 347]}, "dispersion_cm-1": {"(ζ, 0, 0)": {"ζ = 0": [0, 0, 0, 123, 134, 210, 241, 247, 267, 278, 281, 315, 324, 331, 333, 347, 355, 377], "ζ = 1/4*": [12, 13, 20, 127, 135, 208, 242, 247, 266, 277, 283, 314, 323, 331, 332, 348, 356, 378], "ζ = 1/2*": [23, 24, 37, 134, 139, 203, 243, 248, 265, 276, 285, 312, 322, 328, 334, 348, 356, 380], "ζ = 3/4*": [30, 31, 49, 141, 143, 199, 243, 250, 263, 275, 288, 310, 320, 324, 337, 349, 356, 382], "ζ = 1": [32, 34, 53, 144, 145, 197, 243, 250, 263, 274, 288, 309, 320, 322, 338, 349, 356, 383]}, "(0, ζ, 0)": {"ζ = 0": [0, 0, 0, 123, 134, 210, 241, 247, 267, 278, 281, 315, 324, 331, 333, 347, 355, 377], "ζ = 1/4*": [67, 96, 149, 155, 191, 195, 235, 255, 273, 275, 291, 301, 321, 329, 337, 342, 344, 354], "ζ = 1/2*": [126, 137, 158, 189, 196, 201, 243, 256, 282, 287, 299, 304, 317, 320, 322, 336, 338, 345], "ζ = 3/4*": [74, 94, 150, 155, 182, 191, 242, 261, 280, 282, 292, 302, 319, 327, 337, 338, 341, 357], "ζ = 1": [32, 34, 53, 144, 145, 197, 243, 250, 263, 274, 288, 309, 320, 322, 338, 349, 356, 383]}, "(0, 0, ζ)": {"ζ = 0": [0, 0, 0, 123, 134, 210, 241, 247, 267, 278, 281, 315, 324, 331, 333, 347, 355, 377], "ζ = 1/8*": [8, 24, 45, 120, 130, 197, 247, 249, 268, 281, 284, 311, 324, 330, 331, 347, 356, 375], "ζ = 1/4*": [20, 48, 86, 108, 122, 178, 248, 258, 269, 279, 297, 303, 320, 328, 329, 344, 356, 369], "ζ = 3/8*": [37, 69, 88, 109, 120, 162, 248, 266, 271, 277, 294, 302, 320, 326, 328, 343, 351, 367], "ζ = 1/2": [53, 71, 82, 98, 141, 149, 248, 272, 272, 276, 290, 296, 325, 325, 331, 339, 345, 367]}}, "density_of_states": {"bin_width_cm-1": 20, "percent_of_modes": [0, 1, 2, 2, 3, 4, 6, 6, 4, 4, 3, 2, 7, 8, 10, 9, 16, 12, 2, 0]}, "mean_frequency_cm-1": 250, "mean_frequency_by_element_cm-1": {"Ni": 239, "Mn": 225, "S": 259}, "debye_temperature_of_the_mean_frequency_K": 480, "widest_gap_cm-1": 11, "branch_groups": [{"branches": 6, "range_cm-1": [0, 220], "kinetic_energy_percent": {"S": 48, "Mn": 28, "Ni": 23}}, {"branches": 12, "range_cm-1": [231, 383], "kinetic_energy_percent": {"S": 76, "Ni": 13, "Mn": 11}}], "zero_point_energy_meV_per_atom": 46.5, "vibrational_free_energy_meV_per_atom": {"50 K": 46, "100 K": 44, "200 K": 33, "298 K": 12, "600 K": -91, "1000 K": -287}, "vibrational_entropy_J_per_K_mol_atoms": {"50 K": 1.5, "100 K": 5.8, "200 K": 16.0, "298 K": 24.2, "600 K": 40.4, "1000 K": 52.9}, "isochoric_heat_capacity_J_per_K_mol_atoms": {"50 K": 3.2, "100 K": 10.2, "200 K": 18.9, "298 K": 21.9, "600 K": 24.1, "1000 K": 24.6}, "isochoric_specific_heat_at_298_K_J_per_g_K": 0.542, "mean_on_site_force_constant_N_per_m": {"Ni": 234, "Mn": 198, "S": 139}, "rms_displacement_along_one_axis_at_298_K_Å": {"Ni": 0.086, "Mn": 0.09, "S": 0.094}, "rms_displacement_along_one_axis_at_0_K_Å": {"Ni": 0.041, "Mn": 0.043, "S": 0.05}, "rms_displacement_by_axis_at_298_K_Å": {"Ni": {"a": 0.099, "b": 0.073, "c": 0.076}, "Mn": {"a": 0.103, "b": 0.076, "c": 0.083}, "S": {"a": 0.103, "b": 0.084, "c": 0.087}}}, "ground_state": {"method": "r²SCAN+rVV10", "program": "dft", "energy_above_hull_meV_per_atom": 85, "magnetic_order": "antiferromagnetic"}, "notes_on_the_results": {"notes": ["The zone's boundary is listed only where a wave doubles the cell. The softest mode there has 51% of its kinetic energy on S, 26% on Ni and 23% on Mn, and moves the atoms mostly along c.", "The displacements are rough, since they rest on long waves that slide layers, chains or molecules past one another.", "It's calculated as a metal, without LO–TO splitting, so if the real crystal has a gap, the top of each band of modes may be too low.", "The forces are those of its calculated antiferromagnetic order at 0 K."]}, "run_times": {"this_property": ["r²SCAN+rVV10 single point, 67 runs (spin-polarised): from 30 s (12 atoms, 480 k-points) to 4.5 min (24 atoms, 240 k-points) on 16 vCPUs, summing to 2.3 h.", "phonopy, phonon spectrum and thermal properties from given force constants (6 atoms): 2 s on 4 vCPUs (AMD EPYC).", "phonopy, phonon density of states from given force constants (6 atoms): 2 s on 4 vCPUs (AMD EPYC).", "phonopy, phonon dispersion from given force constants (6 atoms): 2 s on 4 vCPUs (AMD EPYC).", "Together these used 37 vCPU-hours."]}}